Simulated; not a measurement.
{"formula": "Cu2V2O7", "space_group": "C2/c", "property": "band gap", "method": {"name": "HSE06, without phonons or spin–orbit coupling", "program": "dft", "known_error": "In our tests on nine magnetic oxides of copper, HSE06's gap was always wider than the measured one, by 1.4 eV on average."}, "notes": ["HSE06's band edges were sought on its k-mesh, at points where the ground state's bands lie at or near their edges, and where its own levels pointed to a narrower gap. So a place that symmetry doesn't fix is usually taken from those bands, and is only rough.", "Excitations within a partly filled d shell can absorb light far below this gap.", "Coordinates of k are in the reciprocal axes of the conventional cell.", "The remaining notes are on the crystal's structure and ground state.", "A crystal with this formula and space group has been made, but this one began from another, predicted structure, and needn't have the same arrangement of atoms.", "r²SCAN can choose the wrong magnetic order, or give one to a crystal that really has none."], "structure": {"cell": {"a": 7.638, "b": 10.344, "c": 6.947, "beta": 104.21}, "sites": [["Cu", "8f", 0.2185, 0.0156, 0.0455], ["V", "8f", 0.2112, 0.2437, 0.7045], ["O", "4e", 0, 0.7113, 0.25], ["O", "8f", 0.1387, 0.1774, 0.1231], ["O", "8f", 0.1872, 0.3509, 0.4875], ["O", "8f", 0.2106, 0.0754, 0.7846]], "relaxed_in": "r²SCAN", "starting_structure": "a calculated one from the Alexandria database"}, "values": {"band_gap_eV": 2.77, "gap_type": "indirect", "valence_top_at": "zone-boundary point k = (0, 1, 0.5)", "conduction_bottom_at": "Γ", "least_direct_gap_eV": 3.07, "least_direct_gap_at": "near k = (0.88, 0, −0.48)", "sizes_of_the_largest_moments_within_atomic_spheres_μB": {"Cu": 0.7}}, "measured": ["Measured: band gap 1.91 eV (optical absorption edge).", "Measured: band gap 2.22 eV (powder, diffuse reflectance).", "Measured on Cu2V2O7 (Fdd2): ordered moment 0.84 μB (for Cu, 5 K, neutron powder diffraction).", "Measured on Cu2V2O7 (Fdd2): ordered moment 0.93 μB (for Cu, neutron diffraction)."], "ground_state": {"method": "r²SCAN", "program": "dft", "energy_above_hull_meV_per_atom": 54, "band_gap_eV": 0.96, "magnetic_order": "antiferromagnetic"}, "notes_on_the_results": {"notes": ["The remaining notes are on the crystal's structure and ground state.", "The crystal lies 54 meV per atom above another structure of this formula, a measured one (COD 9009357) in space group C2/c too but with its atoms arranged differently."]}, "run_times": {"this_property": ["HSE06 single point with band energies (22 atoms, 24 k-points, bands at 3 k-points, spin-polarised): 72 s on 16 vCPUs (AMD EPYC)."]}}